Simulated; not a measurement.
{"formula": "Y2Pt4InGe3", "space_group": "P-4m2", "property": "plasma frequency and Fermi velocity", "method": {"name": "r²SCAN", "program": "The DFT code and BoltzTraP2 26.3.1", "known_error": "In our tests on 28 metals, its plasma frequencies missed the measured ones by 13% in the median and were mostly too high, most of all in the magnets Fe and FeSn, at 1.7 and 2.6 times the measured."}, "notes": ["BoltzTraP2 interpolated the bands from 693 irreducible k-points. The sums over the Fermi surface are at 300 K, without spin–orbit coupling. The plasma frequency is Drude's, unscreened. All electrons are taken to have one mean free path λ, which isn't calculated. Correlations that make electrons heavier are left out."], "values": {"plasma_frequency_eV": 4.77, "rms_fermi_velocity_1e5_m_per_s": 5.7, "resistivity_times_mean_free_path_1e-16_ohm_m2": 12.8, "lowest_plasma_frequency_eV": 4.67, "highest_plasma_frequency_eV": 4.82, "resistivity_times_mean_free_path_along_best_axis_1e-16_ohm_m2": 11.7, "resistivity_times_mean_free_path_along_worst_axis_1e-16_ohm_m2": 15.5}, "structure": {"cell": {"a": 4.165, "c": 10.967}, "sites": [["Y", "2g", 0, 0.5, 0.2374], ["Pt", "1a", 0, 0, 0], ["Pt", "1b", 0.5, 0.5, 0], ["Pt", "2g", 0, 0.5, 0.6517], ["In", "1c", 0.5, 0.5, 0.5], ["Ge", "1d", 0, 0, 0.5], ["Ge", "2g", 0, 0.5, 0.8698]], "relaxed_in": "r²SCAN", "starting_structure": "a calculated one from the Alexandria database"}, "ground_state": {"method": "r²SCAN", "program": "dft", "energy_above_hull_meV_per_atom": 60, "magnetic_order": "none"}, "notes_on_the_results": {"notes": ["The plasma frequency is 4.82 eV in the ab plane and 4.67 along c, with a root mean square of 4.77. On their own k-mesh, these sums have 0.51 states per eV and atom at the Fermi level.", "The resistivity times λ is 11.7 × 10⁻¹⁶ Ω m² in the ab plane and 15.5 along c, with a harmonic mean of 12.8."]}, "run_times": {"this_property": ["r²SCAN single point with band energies (10 atoms, 256 k-points, bands at 50 k-points): 25 s on 4 vCPUs (AMD EPYC).", "r²SCAN single point with band energies, 6 runs (10 atoms, 256 k-points): from 12 s (bands at 115 k-points) to 32 s (bands at 693 k-points) on 16 vCPUs (AMD EPYC), summing to 2.5 min.", "BoltzTraP2, band interpolation and Boltzmann transport, 4 runs (10 atoms, 7 bands): from 4 s (50 irreducible k-points) to 6 s (693 irreducible k-points) on 4 vCPUs (Intel Xeon), summing to 21 s.", "Together these used 43 vCPU-minutes."]}}